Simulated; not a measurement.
{"formula": "RbLiCu2Cl4", "space_group": "I222", "property": "effective masses", "method": {"name": "r²SCAN+rVV10 without spin–orbit coupling or phonons, as the bare bands' conductivity masses, averaged over each edge's carriers at 300 K", "program": "The DFT code and BoltzTraP2 26.3.1", "known_error": "In our tests against HSE06 with spin–orbit coupling, r²SCAN's mean masses were 8% off for the electrons of 12 semiconductors and 13% off for the holes of nine, which were mostly too light."}, "notes": ["A carrier's mass is the harmonic mean over directions.", "The distance to the next band is the least at one k-point, among the states within 0.1 eV of the edge.", "Coordinates of k are in the reciprocal axes of the conventional cell.", "The remaining notes are on the crystal's structure and ground state.", "r²SCAN binds monovalent Cu in halides too weakly against divalent Cu and the metal, by 0.3 to 0.5 eV for each Cu atom in our tests against measurement. So it makes the real CuCl, CuBr and CuI unstable, and halides with less Cu too stable.", "r²SCAN+rVV10 puts Cu's and Ag's filled d levels too high, so such a compound's gap is typically 1 to 2 eV too narrow, and can close."], "values": {"electron_mass_mₑ": 0.64, "electron_masses_by_direction_mₑ": {"along a": 0.54, "along b": 0.59, "along c": 0.88}, "electron_density_of_states_mass_mₑ": 0.64, "effective_density_of_conduction_states_at_300_K_per_cm3": 1.3e+19, "conduction_bottom_at": "Γ", "distance_to_the_next_conduction_band_eV": 1.05, "hole_mass_mₑ": 1.4, "hole_masses_by_direction_mₑ": {"along b": 1.1, "along c": 1.5, "along a": 1.9}, "hole_density_of_states_mass_mₑ": 1.4, "effective_density_of_valence_states_at_300_K_per_cm3": 4.1e+19, "valence_top_at": "zone-boundary point k = (0, 0, 1)", "distance_to_the_next_valence_band_eV": 0.91}, "structure": {"cell": {"a": 6.345, "b": 7.455, "c": 8.177}, "sites": [["Rb", "2a", 0, 0, 0], ["Li", "2c", 0, 0, 0.5], ["Cu", "4j", 0, 0.5, 0.1564], ["Cl", "8k", 0.229, 0.1699, 0.3306]], "relaxed_in": "r²SCAN+rVV10", "starting_structure": "a calculated one from the Alexandria database"}, "ground_state": {"method": "r²SCAN+rVV10", "program": "dft", "energy_above_hull_meV_per_atom": 41, "magnetic_order": "none"}, "run_times": {"this_property": ["r²SCAN+rVV10 single point with band energies (8 atoms, 45 k-points, bands at 58 k-points): 18 s on 4 vCPUs (Intel Xeon).", "r²SCAN+rVV10 single point with band energies, 4 runs (8 atoms, 45 k-points): from 12 s (bands at 139 k-points) to 19 s (bands at 320 k-points) on 16 vCPUs (Intel Xeon), summing to 58 s.", "BoltzTraP2, band interpolation and Boltzmann transport (8 atoms, 2 bands, 292 irreducible k-points): 5 s on 4 vCPUs (AMD EPYC).", "Together these used 17 vCPU-minutes."]}}